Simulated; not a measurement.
{"material": "amorphous BeO on InP", "family": "amorphous insulators on silicon, germanium and other cubic channels", "design": {"channel": "InP", "host": "Be", "guest": null, "share": 0.5, "nitrogen": 0}, "what": "band alignment of amorphous BeO and InP(001), as the mean of 10 stacks", "method": "A stack is periodic, with two abrupt interfaces on InP(001), and has no native oxide, interlayer, hydrogen or fixed charge. Both of the channel's faces end in In. The insulator has just enough extra anions to take the electrons of the faces' cut bonds. The insulator was melted and quenched between the faces by the learned potential PET-MAD, with every mass set to 25 u, under restraints that keep the channel whole, its back bonds free of anions, the anions apart and the film unpolarised. Then r²SCAN relaxed it for up to about eight steps at one k-point, with the channel's inner planes held, and lined up the two sides by the potentials at their atoms. The insulator's edges are medians over 6 cells of the glass alone, which PET-MAD quenched and r²SCAN relaxed. They are from PBE0 with 1/ε∞ of exact exchange, in one snapshot of PET-MAD's zero-point and 300 K vibrations. The channel's edges are HSE06's at r²SCAN's lattice, with the valence edge raised as spin–orbit coupling raises r²SCAN's. The code is our DFT code, but for the channel's lattice and spin–orbit shift and the glass's ε∞, which are VASP's. The optical permittivity is from r²SCAN in VASP.", "check_against_measurements": {"summary": "This method failed its check, against internal photoemission from one group on 12 channels and photoemission from seven groups on silicon. Between channels, a change in the insulator's conduction edge over the channel's valence edge was 0.68 eV off (root mean square), where 0.5 was allowed and predicting no change gives 0.70. A change of insulator was 0.69 eV off for electrons, against 0.64, and 0.87 for holes, against 0.92. Without silica, both were about twice as far off as predicting no change. Against internal photoemission, the conduction edges of insulators other than silica lay 0.5 eV too low on silicon, on average, and 0.5 eV too high on germanium. Barriers for holes were 0.7 eV too high on average, and Al₂O₃'s and HfO₂'s on silicon 0.9 to 2.3 eV too high. Nine of the alloy channels weren't compared, SiGe among them. The channel's gap, which the barrier for electrons subtracts, is unchecked, as are the density, the permittivity and the bonds.", "properties": {}}, "caveats": ["The potential feels no long-range field, and it sets where the ions near the interface end up, and so the interface's dipole. Melting eight pairs again in r²SCAN moved their mean barriers by up to 0.7 eV, and the standard errors leave that out.", "A stack has a gap if r²SCAN gives it over 0.3 eV at its one k-point. The others are averaged in, and the mean is unsound if they are the majority.", "By our own rule, a cell is partly crystallised if its cations' strongest Bragg peak is over half a perfect crystal's. Glassy ones have 0.15 to 0.4 of it, and some lie between.", "The hybrid's gaps of these glasses can miss those of real films by about 2 eV either way. Silica's is 9.9 eV against a measured 8.9 (Afanas'ev and Stesmans, 2000)."], "percent_of_stacks_with_a_gap": 100.0, "channel_gap_ev": 1.329, "values": {"electron_barrier_ev": 4.025, "hole_barrier_ev": 2.981, "insulator_gap_ev": 8.335, "density_g_cm3": 2.383, "optical_permittivity": 2.65}, "standard_errors_of_sampling": {"electron_barrier_ev": 0.115, "hole_barrier_ev": 0.099, "insulator_gap_ev": 0.094, "density_g_cm3": 0.022, "optical_permittivity": 0.014}, "standard_deviation_between_stacks_ev": 0.288, "with_the_glass_edges_from": {"r2scan": {"electron_barrier_ev": 3.192, "hole_barrier_ev": 0.975}, "hse06": {"electron_barrier_ev": 3.469, "hole_barrier_ev": 1.852}, "dielectric_dependent_pbe0_at_rest": {"electron_barrier_ev": 4.196, "hole_barrier_ev": 3.136}}, "partly_crystallised_but_counted_with_the_rest": {"stacks": "0 of 10", "cells_of_the_glass": "0 of 6"}, "definitions": "The barrier for holes is the channel's valence edge less the insulator's, and that for electrons is the insulator's conduction edge less the channel's. By our own rule, the glass's valence edge passes over one filled level for every 20 anions, which in oxides usually puts it 0.2 to 0.7 eV under the highest, and with nitrogen can put it further. Its conduction edge passes over up to as many empty levels that are spread over fewer than ten atoms.", "run_times": ["r²SCAN and HSE06 on the channel's crystal in our DFT code (8 atoms): 28 s on 16 vCPUs (AMD EPYC).", "melt, quench and vibrations of the glass with PET-MAD, 6 runs (152 atoms): 3,662 to 5,825 s each on 4 vCPUs (AMD EPYC).", "r²SCAN relaxation of the glass in our DFT code, 6 runs (152 atoms): 61 to 230 s each on 16 vCPUs (AMD EPYC, Intel Xeon).", "levels of the glass in our DFT code, once with HSE06 and twice with dielectric-dependent PBE0, 6 runs (152 atoms): 126 to 235 s each on 16 vCPUs (AMD EPYC, Intel Xeon).", "melt and quench of the insulator on the channel with PET-MAD, 10 runs (310 atoms): 820 to 2,294 s each on 16 vCPUs (AMD EPYC, Intel Xeon).", "r²SCAN relaxation of the stack in our DFT code, 10 runs (310 atoms): 160 to 337 s each on 16 vCPUs (AMD EPYC, Intel Xeon)."]}